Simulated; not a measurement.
{"formula": "C12H14Cl4N2Pt", "space_group": "P-1", "property": "orbital make-up of the electronic states", "method": {"name": "r²SCAN+rVV10, with Löwdin's projections of the states", "program": "our DFT code", "known_error": "In our tests on 61 crystals, our DFT code and VASP agreed within 0.05 eV on a centre and 1 point on a share nine times in ten, but another choice of orbitals often changes a share by 10 to 60% of itself, and typically moves a centre by 0.1 eV, or by 0.3 for an early metal's d and 0.7 for a metal's p."}, "notes": ["Our DFT code projects the states on free atoms' orbitals, made orthogonal by Löwdin's method, and our own script averages over energy, so counts and shares are approximate.", "A shell's centre is the mean energy of the middle 80% of its filled states, over all its element's atoms, and its marks are the means around their 10% and 90% points. Its count includes its share of the bonds, so a formally empty shell has one too.", "Energies are from the valence-band top, and states are counted down to −12 eV. A shell may have gaps between its marks, so its centre is a mean and needn't be a level. Weight in a distant band can pull a mark far out, and the centre too.", "The shares of the highest filled and the lowest empty state are means over any states that are degenerate with them. Those within 0.3 eV can differ, since a flatter band nearby can outweigh that state.", "The rest of the states lies in shells that aren't named, such as most elements' outer s, or in no orbital, as between the atoms. Most metals' empty p shells aren't projected on, so their neighbours' counts and shares take in part of that weight.", "These states are calculated without spin–orbit coupling, which would split Pt 5d.", "The remaining notes are on the crystal's structure and ground state.", "In a crystal of molecules, the gap in r²SCAN+rVV10 was typically 35 to 45% narrower than by G₀W₀ in our tests.", "With spin–orbit coupling a gap in r²SCAN+rVV10 is usually too narrow, so it needn't be nearer the real one than the gap without."], "caution": "Some of these results are doubtful; see the notes after them.", "values": {"filled_shells": {"N 2p": {"electrons_per_atom": 3.0, "centre_eV": -7.18, "lower_mark_eV": -10.4, "upper_mark_eV": -3.2}, "H 1s": {"electrons_per_atom": 0.6, "centre_eV": -6.68, "lower_mark_eV": -10.4, "upper_mark_eV": -3.9}, "Pt 5d": {"electrons_per_atom": 8.6, "centre_eV": -1.43, "lower_mark_eV": -4.6, "upper_mark_eV": 0.0}, "C 2p": {"electrons_per_atom": 2.7, "centre_eV": -5.73, "lower_mark_eV": -9.3, "upper_mark_eV": -2.5}, "Cl 3p": {"electrons_per_atom": 5.5, "centre_eV": -2.62, "lower_mark_eV": -4.7, "upper_mark_eV": -0.8}}, "shares_within_0.3_eV_of_the_valence_band_top_percent": {"Pt 5d": 62, "Cl 3p": 35, "C 2p": 1, "the rest": 1}, "shares_within_0.3_eV_of_the_conduction_band_bottom_percent": {"C 2p": 66, "N 2p": 18, "H 1s": 4, "Pt 5d": 4, "Cl 3p": 4, "the rest": 5}, "shares_of_the_highest_filled_state_percent": {"Pt 5d": 61, "Cl 3p": 37, "C 2p": 1, "the rest": 1}, "shares_of_the_lowest_empty_state_percent": {"C 2p": 71, "N 2p": 16, "H 1s": 6, "Pt 5d": 1, "Cl 3p": 1, "the rest": 5}}, "structure": {"cell": {"a": 6.965, "b": 7.363, "c": 8.014, "alpha": 96.44, "beta": 112.04, "gamma": 106.03}, "sites": [["N", "2i", 0.2624, 0.7641, 0.749], ["H", "2i", 0.0791, 0.5707, 0.1507], ["H", "2i", 0.1917, 0.9016, 0.5338], ["H", "2i", 0.2132, 0.2582, 0.58], ["H", "2i", 0.3237, 0.6152, 0.9547], ["H", "2i", 0.4288, 0.8384, 0.7941], ["H", "2i", 0.4437, 0.4735, 0.2919], ["H", "2i", 0.4528, 0.6777, 0.4336], ["Pt", "1a", 0, 0, 0], ["C", "2i", 0.026, 0.4614, 0.219], ["C", "2i", 0.1034, 0.2908, 0.46], ["C", "2i", 0.1205, 0.8008, 0.601], ["C", "2i", 0.1811, 0.4222, 0.3675], ["C", "2i", 0.1953, 0.6358, 0.8392], ["C", "2i", 0.4203, 0.5206, 0.4159], ["Cl", "2i", 0.2524, 0.2099, 0.9254], ["Cl", "2i", 0.2895, 0.9715, 0.2477]], "relaxed_in": "r²SCAN+rVV10", "starting_structure": "a measured one from the Crystallography Open Database"}, "ground_state": {"method": "r²SCAN+rVV10", "program": "our DFT code", "energy_above_hull_meV_per_atom": 154, "magnetic_order": "none"}, "notes_on_the_results": {"notes": ["What a shell has below the lowest energy that is counted, as in the 2s bands of N, O and F, is left out, so its count can be short. That limit may run through a band here, so the marks and centres of N 2p and H 1s may depend on it."]}, "run_times": {"this_property": ["Our DFT code, r²SCAN+rVV10 single point with density of states (33 atoms, 4×4×4 k-mesh, 576-point k-mesh for the density of states): 87 s on 16 vCPUs (Intel Xeon)."]}}